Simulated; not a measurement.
{"formula": "VTe2", "space_group": "C2/m", "property": "magnetocrystalline anisotropy and orbital moments", "method": {"name": "r²SCAN with spin–orbit coupling, in the projected form, by second variation, summed by tetrahedra, without the spins' canting", "program": "dft", "known_error": "On 20 ferromagnetic metals in our tests, given their measured structures and orders, it had the measured easy direction for 16 and the anisotropy constant within a factor of two for 10, but another order can reverse its sign. r²SCAN has no unique form for spins that can tilt. On 60 random magnets with small cells, in the DFT code but with smearing, older PAW data and coarser k-meshes, the spin–orbit part in its multicollinear form, which we trust less, differed from the projected form's by a median of 21%, and had the other sign for 6."}, "notes": ["The anisotropy field is 2K/M, the magnetic hardness is √(K/μ₀M²), and the bound on the energy product is for a coercivity as large as that field.", "The anisotropy is for 0 K, and includes the dipolar energy. We haven't tested the orbital moments against measurements.", "An element's sites are numbered as they come in the structure.", "The remaining notes are on the crystal's structure and ground state.", "A real form can lie above another if it is made at high pressure or temperature. DFT can also misrank two forms, as r²SCAN puts rutile above anatase, and hcp Co above bcc.", "r²SCAN+rVV10 can give a metal moments that are too large, or that the real one lacks, and can choose the wrong order.", "r²SCAN's large moments on V made several metals' volumes over 5% too large in our tests."], "caution": "The crystal's structure or ground state is in some doubt; see the notes after the results.", "structure": {"cell": {"a": 14.32, "b": 3.788, "c": 9.067, "beta": 108.32}, "sites": [["V", "2a", 0, 0, 0], ["V", "4i", 0.3516, 0, 0.6946], ["Te", "4i", 0.0158, 0, 0.3064], ["Te", "4i", 0.2956, 0, 0.3733], ["Te", "4i", 0.3583, 0, 0.9842]], "relaxed_in": "r²SCAN+rVV10", "starting_structure": "a calculated one from the Materials Project"}, "values": {"anisotropy_constant_MJ_per_m3": 1.04, "anisotropy_energy_meV_per_magnetic_atom": 0.51, "easy_axis": "b", "hard_axis": "[1 0 −2]", "direction_is_clear_of_the_k_point_error": true, "anisotropy_field_T": 12, "magnetic_hardness_parameter": 5.05, "bound_on_the_energy_product_kJ_per_m3": 10, "spin_magnetisation_T": 0.23, "orbital_moments_μB": {"spins along b": {"V1": -0.009, "V2": -0.017, "Te1": 0.011, "Te2": -0.007, "Te3": 0.012}, "spins along [0.71 0 1]": {"V1": -0.006, "V2": -0.027, "Te1": 0.007, "Te2": -0.004, "Te3": 0.011}}}, "ground_state": {"method": "r²SCAN+rVV10", "program": "dft", "energy_above_hull_meV_per_atom": 93, "magnetic_order": "ferromagnetic", "kind_of_order_is_decided_in_this_method": false}, "notes_on_the_results": {"notes": ["Spin–orbit coupling is added to the collinear state by second variation. In r²SCAN the spin moments within atomic spheres are V1 1.79, V2 1.62, Te1 −0.14, Te2 −0.11, Te3 −0.13 μB.", "The easiest direction is b. Spins along [0.71 0 1] cost 0.51 meV per magnetic atom more, and along [1 0 −2], the hardest, 0.60. The barrier between the first two is K = 1.04 MJ/m³, to within about 0.10 from the k-points and how they are summed.", "In meV per magnetic atom, the energy along [0.71 0 1] less that along b is made of +0.59 from spin–orbit coupling in second variation with smearing, −0.08 from removing the smearing and +0.00 from the dipolar fields between the atoms (without a sample's shape). Half the change in each element's spin–orbit energy is V +0.02, Te +0.68. That splits what two elements cause together equally between them, and would add up to the first part if second order were exact.", "Orbital moments are means over a site's atoms, projected on orthogonalised (Löwdin) atomic orbitals, in second variation, and positive where parallel to the atom's spin.", "The dipolar part is summed over the spin density of the run without spin–orbit coupling. It leaves out each atom's field on itself, taking an atom to be all the points that lie nearest to it.", "In its projected form, r²SCAN sees the spin density only along the direction that is being tested, so a tilt of the spins away from that direction has no exchange field. Symmetry lets the spins cant when they lie along some of these directions. The projected form leaves out the energy of that canting, which can exceed the whole anisotropy, and reverse its sign.", "The finest k-mesh has 5,184 points. The directions' energies are summed on it by tetrahedra, which have no smearing but converge more slowly with the k-mesh. The density, the spin and orbital moments and the elements' shares have a Gaussian smearing of 0.1 eV. The PAW data and the cutoff, of 429 eV, are the defaults of the DFT code.", "The remaining notes are on the crystal's structure and ground state.", "The crystal lies 93 meV per atom above another structure of this formula, one built by analogy with a form of MnTe₂, in space group Pa-3.", "The magnetic order is undecided, since the lowest states are too close to rank with confidence."]}, "run_times": {"this_property": ["r²SCAN single point (9 atoms, 192 k-points, spin-polarised): 20 s on 8 vCPUs (Intel Xeon).", "NumPy and SciPy, dipolar sum over the spin density: 4 s on 8 vCPUs (Intel Xeon).", "r²SCAN single point with force-theorem magnetic anisotropy, continued from the converged state, 2 runs (9 atoms, 192 k-points, spin-polarised): 2.9 min (1,536-point k-mesh for the non-self-consistent bands) and 6.8 min (5,184-point k-mesh for the non-self-consistent bands) on 8 vCPUs (Intel Xeon).", "Together these used 81 vCPU-minutes."]}}